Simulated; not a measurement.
{"formula": "LaYSb2", "space_group": "R-3m", "property": "optical response and colour of a metal", "method": {"name": "r²SCAN+rVV10", "program": "dft", "known_error": "In our tests on 21 metals, its reflectance near 633 nm missed the measured one by 4 percentage points in the median, but by 19 to 28 in copper, TiN and AuAl₂, and in an earlier test by 38 in VN."}, "notes": ["The spectrum is that of independent particles, without local fields or spin–orbit coupling. The free electrons' damping isn't calculated, but taken as 0.1 eV. The transitions between bands are smeared by 0.1 eV, and their lifetimes, which would smooth peaks and dips, are left out.", "A reflectance is a flat surface's at normal incidence, and the colour is that of its mirror reflection in daylight. They and ε are means over polarisations. The film is free-standing and has that mean ε, and the sunlight is AM1.5G. The sphere is far smaller than the wavelength, and a value for a range is a mean over photon energy. The dip is the lowest clear local minimum from 390 to 750 nm, and its place is only rough.", "r²SCAN+rVV10 misplaces the f levels of La, so the transitions from or to them are unreliable.", "The lowest plasmon is taken as the first energy at which ε₁ rises through zero with an ε₂ under 2, or under 5 if that zero is sharp. The strongest peak of energy loss can lie far higher. Over 8 eV ε₁ often grazes zero, so the plasmon can be many eV wide, and another zero could have counted. Its energy hasn't been tested against measurement."], "structure": {"cell": {"a": 4.5, "c": 21.983}, "sites": [["La", "3a", 0, 0, 0], ["Y", "3b", 0, 0, 0.5], ["Sb", "6c", 0, 0, 0.2456]], "relaxed_in": "r²SCAN+rVV10", "starting_structure": "a calculated one from the Alexandria database"}, "values": {"unscreened_plasma_energy_of_free_electrons_eV": 1.62, "polarisation_of_plasmon_and_onset": "none, as they are those of the mean ε", "lowest_plasmon_eV": 14.27, "interband_onset_eV": null, "reflectance_percent": {"450 nm": 38, "550 nm": 38, "633 nm": 37, "650 nm": 37}, "permittivity_at_633_nm": {"ε1": 9.1, "ε2": 10}, "dip_in_reflectance": {"wavelength_nm": 480, "reflectance_percent": 37}, "interband_ε2": {"0.5 eV": 0.65, "0.75 eV": 6.1, "1 eV": 12, "1.25 eV": 14, "1.5 eV": 12, "2 eV": 11, "3 eV": 11, "5 eV": 9.3}, "colour_CIELAB": {"L*": 68, "a*": 0, "b*": 0, "C*": 0}, "sunlight_absorbed_by_an_opaque_piece_percent": 60, "daylight_through_a_10_nm_film_percent": 37, "width_of_hyperbolic_range_eV": 0.0, "absorption_of_a_small_sphere_in_water_um2_per_um3": {"400 to 700 nm": 12, "700 to 1350 nm": 4.8}, "mean_interband_ε2_from_800_to_2500_nm": 9.9}, "ground_state": {"method": "r²SCAN+rVV10", "program": "dft", "energy_above_hull_meV_per_atom": 6, "magnetic_order": "none"}, "notes_on_the_results": {"notes": ["The mean ε₁ first rises through zero at 0.38 eV, but with an ε₂ of 5.8 that is too damped to count as a plasmon. The lowest zero that is sharp, or has little loss, is the plasmon at 14.27 eV.", "Up to 8 eV, the mean ε₂ of the transitions between bands has local peaks of 14 at 1.2 eV and 12 at 3.7 eV. It is already over 1 at 0.3 eV, the lowest energy that is looked at, so no onset is given. A clear window, in which it stays under 1 just above the plasmon, is looked for only where the plasmon lies under 5 eV.", "The absorption of a small sphere of it in water has no strong, clear peak between 0.5 and 5 eV, but rises to 49 μm² per μm³ by 5 eV. The sphere's plasmon needs ε₁ near −3.5 and a small ε₂.", "From 4.98 eV to 5.09 eV, ε₁ is negative for one polarisation and positive for another. But to count as hyperbolic it has to be larger in size than ε₂ in both, and no such range is 0.05 eV wide. Within that stretch it comes nearest at 5.03 eV, where ε is 0.30 + 9.2i across c and −0.32 + 9.5i along c."]}, "run_times": {"this_property": ["r²SCAN+rVV10 single point with independent-particle optics (4 atoms, 500 k-points, 79 bands, k·p interpolation between the k-points): 48 s on 4 vCPUs (AMD EPYC)."]}}